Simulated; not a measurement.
{"formula": "Ce2ReC2", "space_group": "Pnma", "property": "orbital make-up of the electronic states", "method": {"name": "r²SCAN, with Löwdin's projections of the states", "program": "our DFT code", "known_error": "In our tests on 61 crystals, our DFT code and VASP agreed within 0.05 eV on a centre and 1 point on a share nine times in ten, but another choice of orbitals often changes a share by 10 to 60% of itself, and typically moves a centre by 0.1 eV, or by 0.3 for an early metal's d and 0.7 for a metal's p."}, "notes": ["Our DFT code projects the states on free atoms' orbitals, made orthogonal by Löwdin's method, and our own script averages over energy, so counts and shares are approximate.", "A shell's centre is the mean energy of the middle 80% of its filled states, over all its element's atoms, and its marks are the means around their 10% and 90% points. Its count includes its share of the bonds, so a formally empty shell has one too.", "Energies are from the Fermi level, and states are counted down to −12 eV, or −17 for Ce 5d and C 2p. A shell may have gaps between its marks, so its centre is a mean and needn't be a level. Weight in a distant band can pull a mark far out, and the centre too.", "Densities of states are of both spins, and are converged to about 5%, except beside narrow peaks and in dips. Those at the Fermi level are averaged over about 0.1 eV, so beside a steep edge they take in its tail.", "The rest of the states lies in shells that aren't named, such as most elements' outer s, or in no orbital, as between the atoms. Most metals' empty p shells aren't projected on, so their neighbours' counts and shares take in part of that weight.", "The d shell of Ce is wide enough to take in part of the neighbours' states, so its weight in the filled states and at the Fermi level can be too high.", "These states are calculated without spin–orbit coupling, which would split Ce 4f and Re 5d.", "The remaining notes are on the crystal's structure and ground state.", "r²SCAN leaves the 4f electron of trivalent Ce at the Fermi level, which can make an insulator a metal. A partly filled 4f shell has several states in r²SCAN, and a calculation can end in one that is up to 0.1 eV per atom above the lowest.", "r²SCAN can give a metal moments that are too large, or that the real one lacks, and can choose the wrong order."], "caution": "The crystal's structure or ground state is in some doubt; see the notes after the results.", "values": {"filled_shells": {"Ce 5d": {"electrons_per_atom": 2.2, "centre_eV": -2.6, "lower_mark_eV": null, "upper_mark_eV": -0.5}, "Ce 4f": {"electrons_per_atom": 1.0, "centre_eV": -0.68, "lower_mark_eV": -2.8, "upper_mark_eV": -0.1}, "Re 5d": {"electrons_per_atom": 5.6, "centre_eV": -3.2, "lower_mark_eV": null, "upper_mark_eV": -1.0}, "C 2p": {"electrons_per_atom": 3.1, "centre_eV": -3.26, "lower_mark_eV": -5.2, "upper_mark_eV": -1.4}}, "states_at_the_fermi_level_per_eV_per_atom": 0.93, "mean_states_per_eV_per_atom_in_ranges_from_the_fermi_level": {"−1.5 to 0 eV": 0.64, "−0.3 to 0 eV": 0.93, "0 to 0.3 eV": 1.42, "0 to 1.5 eV": 3.52}, "shares_at_the_fermi_level_percent": {"Ce 4f": 65, "Ce 5d": 17, "Re 5d": 9, "C 2p": 5, "the rest": 5}, "states_at_the_fermi_level_per_eV_per_atom_of_its_element": {"Ce 5d": 0.39, "Ce 4f": 1.51, "Re 5d": 0.41, "C 2p": 0.11}}, "structure": {"cell": {"a": 6.555, "b": 5.301, "c": 10.002}, "sites": [["Ce", "4c", 0.0203, 0.25, 0.2247], ["Ce", "4c", 0.1973, 0.25, 0.5455], ["Re", "4c", 0.232, 0.25, 0.861], ["C", "4c", 0.3223, 0.25, 0.0473], ["C", "4c", 0.4704, 0.25, 0.7433]], "relaxed_in": "r²SCAN", "starting_structure": "a calculated one from the Materials Project"}, "ground_state": {"method": "r²SCAN", "program": "our DFT code", "energy_above_hull_meV_per_atom": 0, "magnetic_order": "antiferromagnetic", "kind_of_order_is_decided_in_this_method": false}, "notes_on_the_results": {"notes": ["Part of Ce 5d lies far down, among the s bands, which pull its lower mark down to −8.0 eV, so that isn't given as a value.", "Part of Re 5d lies far down, among the s bands, which pull its lower mark down to −7.1 eV, so that isn't given as a value.", "Within 1.5 eV of the Fermi level the density of states, per eV and atom and averaged over about 0.1 eV, is highest (5.40) at +0.65 eV. It stays above half of that from +0.38 to +1.38 eV. Within 1.5 eV of the Fermi level it is lowest (0.45) at −0.75 eV.", "The remaining notes are on the crystal's structure and ground state.", "The magnetic order is undecided, since the lowest states are too close to rank with confidence."]}, "run_times": {"this_property": ["Our DFT code, r²SCAN single point with density of states (20 atoms, 168 k-points, 910-point k-mesh for the density of states, spin-polarised): 7.1 min on 16 vCPUs (AMD EPYC)."]}}